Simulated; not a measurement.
{"formula": "LaIr2SnSb", "space_group": "P4/nmm", "property": "Mössbauer parameters", "of": {"nucleus": "193Ir"}, "method": {"name": "r²SCAN", "program": "dft", "known_error": "These runs use's own PAW data, which differ from the ground state's."}, "notes": ["Spin–orbit coupling is left out, which can move the gradients at and beside Ir, Sn and Sb. In our tests it moved some heavy elements' by next to nothing, and Bi's in Bi₂Se₃ by over half."], "caution": "Some of these results are doubtful; see the notes after them.", "values": {"sites": {"Ir1": {"isomer_shift_mm_per_s": -1.25, "quadrupole_splitting_mm_per_s": -2.01, "Vzz_1e21_V_per_m2": -13.0, "asymmetry": 0, "Vzz_axis": "along c"}, "Ir2": {"isomer_shift_mm_per_s": 0.06, "quadrupole_splitting_mm_per_s": 0.06, "Vzz_1e21_V_per_m2": 0.4, "asymmetry": 0, "Vzz_axis": "along c (towards a neighbouring Sb)"}}, "mean_isomer_shift_mm_per_s": -0.6}, "structure": {"origin_choice": 2, "cell": {"a": 4.434, "c": 11.035}, "sites": [["La", "2c", 0.25, 0.25, 0.2518], ["Ir", "2a", 0.75, 0.25, 0], ["Ir", "2c", 0.25, 0.25, 0.6351], ["Sn", "2b", 0.75, 0.25, 0.5], ["Sb", "2c", 0.25, 0.25, 0.8668]], "relaxed_in": "r²SCAN", "starting_structure": "a guess, made by putting other elements into another crystal's structure, and relaxing or resizing it with learned potentials"}, "ground_state": {"method": "r²SCAN", "program": "dft", "energy_above_hull_meV_per_atom": 0, "magnetic_order": "none"}, "notes_on_the_results": {"notes": ["The parameters are for atoms at rest. Velocities are for the γ ray of 73 keV. The splitting has the sign of eQVzz, for the ground level's tabulated quadrupole moment Q of +751 mb (Stone, IAEA, INDC(NDS)-0833, 2021). A site's number counts its element's sites in the structure's order.", "At Ir2, a coarser mesh of k-points changes the quadrupole splitting by 0.01 mm/s.", "By Löwdin's projections in the DFT code, Ir1's d orbitals hold 8.20 electrons, and dxy + dx²−y² − (dxz + dyz)/2 − dz² is −0.16, with z along the axis of Vzz; Ir2's d orbitals hold 8.26 electrons, and dxy + dx²−y² − (dxz + dyz)/2 − dz² is −0.01, with z along the axis of Vzz. These counts move charge from anions to cations, so they compare only between sites with like neighbours, and to about 0.03 electron. A positive imbalance makes Vzz more positive, but uneven p orbitals, which aren't counted, often outweigh it.", "The isomer shift is against Ir metal, from the density at the nucleus by a straight line that is fitted to the measured shifts of 7 sites. So few sites make the known error itself unsure, and five of them are complex ions, which we calculated in salts of our own choice."]}, "run_times": {"this_property": ["r²SCAN single point with electric field gradients (10 atoms, 1,960 k-points): 88 s on 4 vCPUs (Intel Xeon).", "r²SCAN single point with electric field gradients on a coarser k-mesh as a check (10 atoms, 784 k-points): 93 s on 4 vCPUs (Intel Xeon).", "r²SCAN single point (10 atoms, 384 k-points): 38 s on 4 vCPUs (AMD EPYC).", "Together these used 15 vCPU-minutes."]}}